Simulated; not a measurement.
{"formula": "BaCu2GeS4", "space_group": "P3_121", "property": "relaxed structure and ground state", "method": {"name": "rVV10", "program": "VASP 6.6.1", "in_general": "The crystal is relaxed with density functional theory in VASP, a plane-wave PAW code, using rVV10, a nonlocal van der Waals functional, with spin. DFT starts from a learned potential's guess (PET-MAD or PET-OMat) where that lies near the starting structure, and from the starting structure too where the guess goes far. A few collinear magnetic orders are tried wherever a moment survives, and the relaxation keeps the starting symmetry unless such an order lowers it. All this is at 0 K, for perfectly ordered crystals, without zero-point energy, spin–orbit coupling or a Hubbard U. VASP gives the energies, forces and stresses, and our own optimiser moves the atoms and the cell, with the stress corrected for the finite cutoff."}, "values": {"volume_Å3_per_atom": 22.38, "density_g_per_cm3": 4.32, "formation_energy_eV_per_atom": -0.868, "band_gap_eV": 0.74, "least_direct_gap_eV": 0.76, "magnetic_order": "none"}, "structure": {"cell": {"a": 6.297, "c": 15.641}, "sites": [["Ba", "3a", 0.4319, 0, "1/3"], ["Cu", "6c", 0.0706, 0.4151, 0.4226], ["Ge", "3b", 0.2887, 0, "5/6"], ["S", "6c", 0.0438, 0.5312, 0.0518], ["S", "6c", 0.0967, 0.7622, 0.498]], "relaxed_in": "rVV10", "starting_structure": "a measured one from the Crystallography Open Database", "before_relaxation": {"space_group": "P3_1", "cell": {"a": 6.215, "c": 15.534}, "sites": [["Ba", "3a", 0, 0.4363, 0], ["Cu", "3a", 0.0746, 0.4109, 0.7561], ["Cu", "3a", 0.4083, 0.075, 0.9097], ["Ge", "3a", 0, 0.286, 0.4991], ["S", "3a", 0.0379, 0.5199, 0.3892], ["S", "3a", 0.0931, 0.7626, 0.8316], ["S", "3a", 0.3298, 0.2375, 0.5051], ["S", "3a", 0.5166, 0.037, 0.2816]]}}, "measured": ["Measured at an unlisted temperature, in space group P3_1: a = 6.215 Å and c = 15.534 Å (Zeitschrift für Naturforschung B 34, 386, 1979; COD 7221250). The relaxed volume is 3.4% larger. The relaxed crystal is more symmetric than the measured one: its cell's shape differs by strains of up to 0.4%, and its atoms are displaced by up to 0.08 Å."], "notes_on_the_results": {"notes": ["Relaxed BaCu₂GeS₄: space group P3_121, 24 atoms in the primitive cell, 22.38 Å³ per atom, 4.32 g/cm³", "The crystal began in space group P3_1 with 24 atoms in the primitive cell, and ended within 0.03 Å of this higher symmetry.", "Neighbours: Ba has 8 S (2 at 3.19, 4 at 3.22 and 2 at 3.29 Å). Cu has 4 S at 2.33 to 2.43 Å [CuS₄, with angles of 96 to 133°]. Ge has 4 S at 2.28 Å [GeS₄ tetrahedron, angles 105 to 116°]. S1 has 1 Ge at 2.28 Å, 2 Cu at 2.34 and 2.43 Å and 2 Ba at 3.22 and 3.29 Å. S2 has 1 Ge at 2.28 Å, 2 Cu at 2.33 and 2.42 Å and 2 Ba at 3.19 and 3.22 Å. The shortest Ba–Cu distance is 3.51 Å and Cu–Ge 3.70 Å.", "DFT ends in this structure both from the starting structure and from a learned potential's guess.", "Formation energy: −0.868 eV per atom, from bcc Ba (space group Im-3m), fcc Cu (space group Fm-3m), Ge (space group Fd-3m) and orthorhombic S₈ (space group Fddd).", "Magnetism: no moments survive from a start with parallel spins.", "Band gap (rVV10): 0.74 eV, indirect, from a point near k = (0, 0, 0.17) to Γ. At their nearest, the two edges' k-points lie 0.07 Å⁻¹ apart. The least direct gap is 0.76 eV, at Γ. Here k is in the reciprocal axes of the conventional cell."], "on_the_method": {"caveats": ["It was published in P3₁, but has P3₁21 within 0.1 Å."]}}, "run_times": {"this_calculation": ["The learned potential PET-MAD, first guess at the structure, which DFT may not use (24 atoms): 11 s on 4 vCPUs (Intel Xeon).", "VASP, rVV10 single point, 4 runs (24 atoms): from 66 s (9 k-points, spin-polarised, light settings) to 4.8 min (72 k-points) on 32 vCPUs, summing to 11 min.", "The learned potential PET-OMat, finite-difference Hessian to precondition DFT's relaxation, 4 runs (24 atoms): 9 to 17 s each on 4 vCPUs (AMD EPYC), summing to 56 s.", "VASP, rVV10 relaxation, 4 runs (24 atoms): from 2.3 min (9 k-points, 3 steps) to 13 min (32 k-points, 5 steps) on 32 vCPUs (AMD EPYC), summing to 30 min.", "VASP, rVV10 single point with band energies (24 atoms, 50 k-points, bands at 81 k-points): 9.7 min on 32 vCPUs (AMD EPYC).", "Together these used 27 vCPU-hours."]}}